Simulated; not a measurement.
{"formula": "C32H30Cl2N6Pd", "space_group": "C2", "property": "refractive index and optical absorption", "method": {"name": "r²SCAN+rVV10 by independent particles, moved to HSE06's gap, without excitons, local fields, phonons or spin–orbit coupling", "program": "dft", "known_error": "In our tests on three crystals of molecules or rare-gas atoms the refractive index was 6 to 9% too high, partly because their relaxed cells are denser than the measured ones."}, "notes": ["If this gap lies between the filled and the empty d levels of Pd, excitations within that shell can absorb light far below it.", "The onsets rest on HSE06's gap, which is too narrow in such crystals, and leave out excitons, which lower a real edge and so take back much of that error, or reverse it. In our two tests, that gap lay 0.3 and 0.4 eV above the measured edge of absorption.", "Coordinates of k are in the reciprocal axes of the conventional cell.", "The remaining notes are on the crystal's structure and ground state.", "In a crystal of molecules, the gap in r²SCAN+rVV10 was typically 35 to 45% narrower than by G₀W₀ in our tests."], "caution": "Some of these results are doubtful; see the notes after them.", "values": {"refractive_index_at_long_wavelengths": 1.77, "electronic_permittivity": 3.13, "refractive_index_at_589_nm": 1.81, "refractive_index_at_589_nm_by_polarisation": {"at 48° from c": 1.75, "along b": 1.78, "at 21° from a": 1.91}, "birefringence_at_long_wavelengths": 0.143, "birefringence_at_589_nm": 0.159, "abbe_number": 26, "onset_of_direct_absorption_at_1_per_μm_eV": 4.5, "onset_above_band_gap_eV": 0.09, "onset_of_direct_absorption_at_10_per_μm_eV": 4.64, "direct_absorption_at_589_nm_per_μm": 0, "efficiency_of_an_ideal_solar_cell_0.5_μm_thick_by_direct_absorption_percent": 0.0}, "structure": {"cell": {"a": 16.347, "b": 8.274, "c": 11.9, "beta": 116.8}, "sites": [["N", "4c", 0.1691, 0, 0.0588], ["N", "4c", 0.1759, 0.1821, 0.1831], ["N", "4c", 0.2207, 0.1226, 0.1245], ["H", "4c", -0.0015, 0.3772, 0.8938], ["H", "4c", 0.0246, 0.54, 0.4294], ["H", "4c", 0.0466, 0.9307, 0.3103], ["H", "4c", 0.0653, 0.015, 0.6139], ["H", "4c", 0.0651, 0.6016, 0.2567], ["H", "4c", 0.1093, 0.4604, 0.8193], ["H", "4c", 0.1237, 0.6406, 0.6461], ["H", "4c", 0.143, 0.2806, 0.6769], ["H", "4c", 0.1387, 0.8688, 0.897], ["H", "4c", 0.164, 0.3883, 0.2728], ["H", "4c", 0.1918, 0.3438, 0.4814], ["H", "4c", 0.206, 0.7475, 0.3002], ["H", "4c", 0.2383, 0.8048, 0.0302], ["H", "4c", 0.2421, 0.8836, 0.7613], ["H", "4c", 0.2413, 0.9894, 0.954], ["Pd", "2a", 0, 0.8044, 0], ["C", "4c", 0.0121, 0.2979, 0.8314], ["C", "4c", 0.0124, 0.0466, 0.2827], ["C", "4c", 0.0323, 0.1486, 0.2046], ["C", "4c", 0.0504, 0.0945, 0.6749], ["C", "4c", 0.0749, 0.3448, 0.7889], ["C", "4c", 0.0861, 0.6086, 0.449], ["C", "4c", 0.0941, 0.2437, 0.7103], ["C", "4c", 0.0921, 0.9764, 0.0738], ["C", "4c", 0.0972, 0.0996, 0.1568], ["C", "4c", 0.1091, 0.6405, 0.3522], ["C", "4c", 0.1419, 0.6633, 0.5702], ["C", "4c", 0.1892, 0.7244, 0.3771], ["C", "4c", 0.1992, 0.9098, 0.9793], ["C", "4c", 0.2186, 0.3122, 0.2744], ["C", "4c", 0.222, 0.7484, 0.5954], ["C", "4c", 0.2458, 0.7775, 0.4985], ["Cl", "4c", 0.1152, 0.6008, 0.0654]], "relaxed_in": "r²SCAN+rVV10", "starting_structure": "a measured one from the Crystallography Open Database"}, "ground_state": {"method": "r²SCAN+rVV10", "program": "dft", "energy_above_hull_meV_per_atom": 236, "magnetic_order": "none"}, "notes_on_the_results": {"notes": ["Every transition is moved up by 1.17 eV, which makes the least direct gap 4.42 eV, as in HSE06. That is also its band gap.", "The transition across r²SCAN+rVV10's least direct gap, at the zone-boundary point k = (0, 0, 0.5), is weak: its Kane energy 2|p|²/m is 0.02 eV, as a mean over polarisations. The first transition at that point whose mean Kane energy is 1 eV or more lies 1.15 eV higher.", "Some polarisation reaches 1 per μm at 4.45 eV, and at 4.58 eV all of them do, a spread of 0.13 eV. The first polarisation lies along c and the last perpendicular to the ab plane, 23° apart.", "Up to 11 eV, the mean ε₂, smoothed by 0.1 eV, has peaks of 0.88 at 4.7 eV, 7.5 at 6.6 eV and 1.3 at 8.7 eV.", "Spin–orbit coupling, which is left out, narrows the band gap by 0.06 eV, and may move the onsets by as much."]}, "run_times": {"this_property": ["HSE06 single point with band energies (71 atoms, 12 k-points, bands at 5 k-points): 68 s on 32 vCPUs (Intel Xeon).", "r²SCAN+rVV10 single point with independent-particle optics (71 atoms, 30 k-points, 288 bands, k·p interpolation between the k-points): 2.3 min on 16 vCPUs (Intel Xeon).", "r²SCAN+rVV10 single point with independent-particle optics (71 atoms, 30 k-points, 1 k-point for the optics, 105 empty bands): 89 s on 16 vCPUs (Intel Xeon).", "Together these used 96 vCPU-minutes."]}}